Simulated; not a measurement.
{"fragment": "Ni(CH3N(CH3)CH2CHN(CH3)CH3)Cl2", "formula": "NiC6H15N2Cl2", "face": "NiAl(110)", "about": "Part of a network of reactions for the thermal atomic layer deposition of NiAl on itself. The slab was cut from the crystal at rev-vdW-DF2's lattice (a = 2.881 Å), and is 6.2 Å thick, with its lowest 50% of atoms held and Al and Ni outermost. In rev-vdW-DF2 it had the lowest surface energy of 8 endings of 5 low-index faces that aren't polar, each in its smallest cell, at chemical potentials midway between those of the film's equilibria with its two neighbouring solids. In rev-vdW-DF2's tests of this slab with Cl, CO and an adatom, a finer k-mesh than the energies' moved an energy of adsorption by up to 0.02 eV (1.2%), a wider cell (where the site was the same) by 0.01 eV (1.1%), and more held layers by 0.04 eV (2.9%), where the percentages are of those energies' mean size.", "method": "Plane-wave PAW DFT. rev-vdW-DF2 made the structures and vibrations, from starts that learned potentials proposed, and r²SCAN+rVV10, optB88-vdW and RPBE are single points on those structures. optB88-vdW is close kin to rev-vdW-DF2, so their agreement shows little, and RPBE has no dispersion, so it binds large fragments too weakly. A star marks what is adsorbed. Each fragment is alone in its cell on a clean face, where a film that grows is crowded and rough. Energies are electronic, with no zero-point energy unless they say so. The slab is Al56Ni56, with its lowest 56 atoms held, in a cell of 1.64 nm² by 25 Å, with a dipole correction. Its k-mesh is 2×2 shifted for structures and 3×3 for energies, which are extrapolated from a Gaussian smearing of 0.2 eV. Each energy had a search for lower electronic states. rev-vdW-DF2's also tested for a magnet, and the other methods have spin only where it found one. Free molecules and solids were relaxed in rev-vdW-DF2 too, in cells and meshes of their own, and each method has one cutoff for them and the slab. Atoms count as bonded within 1.22 times the sum of their covalent radii plus 0.1 Å, and hollows of different stacking aren't told apart. Wavenumbers are with the slab held still, so by the reduced mass the stretch of a bond to one of its atoms is too low, by up to about half where that atom is much the lighter.", "search": "The learned potential PET-MAD relaxed 112 starts, which were made by docking it at random sites. It then tried 96 changes to the lowest. Another learned potential relaxed 144 more starts. DFT relaxed 5 of the proposed structures. Its state came from none of those searches' starts, but from a second search or a saddle's descent.", "known_errors": ["Against 9 binding energies of H, O and small molecules on Ru, Rh and Ir, derived from measurements, the mean absolute error was 0.33 eV (29% of the mean size) in rev-vdW-DF2, 0.49 (43%) in r²SCAN+rVV10, 0.33 (29%) in optB88-vdW and 0.29 (25%) in RPBE. In rev-vdW-DF2, all of them were too strong. RPBE's error is mostly that of NH₃ and two alkanes, which it binds too weakly or not at all. In rev-vdW-DF2, 7 differences between them of over 0.2 eV (0.61 on average) were 25% off, and 100% had the right sign. So rev-vdW-DF2 missed our pass mark (0.2 eV and 25%, with differences under 50% off and 85% right in sign). Trends between faces are barely tested. No measured case had a halogen, a precursor or a large ligand, or was on Mo or a compound.", "In all 26 whole reactions that were checked against tabulated enthalpies (of metal halides, carbonyls and RuO₄), all four methods put the way from the gaseous precursor to the film too far uphill, by a mean 1.6 to 1.9 eV a molecule (47% to 57% of the mean size). Their spread doesn't show this error, and how it's shared among the steps is unknown.", "A random 75 early fragments were searched again, about three times as hard and from another seed. In rev-vdW-DF2 that found a state over 0.1 eV lower (3% of a mean formation energy) in 6 of them, by at most 0.8 eV. The larger ones among them had had about 50 to 65 starts on PET-MAD, where later ones have 112."], "first_starts_that_became_something_else_on_PET-MAD": {"Ni(CH3N(CH3)CH2CHN(CH3)CH3)Cl* + Cl*": 36, "Ni(CH3N(CH3)CH2CHN(CH3)CH3)* + 2 Cl*": 15}, "formation_energy_eV": {"reaction": "Ni(solid) + 6 CH4(g) + 2 NH3(g) + 2 HCl(g) → Ni(CH3N(CH3)CH2CHN(CH3)CH3)Cl2* + 8.5 H2(g)", "rev-vdW-DF2": 3.31, "r²SCAN+rVV10": 3.92, "optB88-vdW": 2.94, "RPBE": 7.17, "range": "4.23 eV, 98% of their mean size (0.98 eV without RPBE)", "signs": "agree"}, "in_rev-vdW-DF2": {"bonded": "Ni to 2 Al and 2 Ni; C to 1 Al; N to 1 Al; Cl to 1 Al and 1 Ni; Cl to 1 Al", "bonds_to_the_slab_Å": {"Ni1–Al(s)": [2.35, 2.79], "Ni1–Ni(s)": [2.35, 2.53], "C11–Al(s)": [2.07], "N16–Al(s)": [2.22], "Cl25–Al(s)": [2.43], "Cl25–Ni(s)": [2.44], "Cl26–Al(s)": [2.29]}, "own_bonds_Å": {"Ni1–N6": 2.09, "C2–N6": 1.49, "N6–C7": 1.48, "N6–C11": 1.51, "C11–C13": 1.53, "C13–N16": 1.5, "N16–C17": 1.49, "N16–C21": 1.48, "Ni1–Cl25": 2.49, "Ni1–Cl26": 2.47}, "bader_charge_e": -2.14, "bader_charges_e": {"Ni1": -0.06, "C2": 0.29, "N6": -0.9, "C7": 0.28, "C11": -0.27, "C13": 0.27, "N16": -1.08, "C17": 0.28, "C21": 0.28, "Cl25": -0.68, "Cl26": -0.76}, "work_function_eV": {"clean": 4.87, "with_it": 4.02}, "d_band_centre_of_the_bonded_atoms_when_clean_eV": -1.54, "largest_move_of_a_slab_atom_Å": 0.3, "poses_and_their_eV_above_it_on_the_structures_mesh": [["Ni to 2 Al and 2 Ni; C to 1 Al; N to 1 Al; Cl to 1 Al and 1 Ni; Cl to 1 Al", 0.0], ["Ni to 2 Al and 2 Ni; C to 1 Al; N to 1 Ni; Cl to 1 Al; Cl to 1 Al and 1 Ni", 0.6], ["Ni to 1 Al; Cl to 1 Al and 1 Ni (×2)", 0.87]], "structure_Å": "Ni1 0.00 0.00 1.57; C2 -1.29 -0.70 4.06; H3 -0.41 -0.20 4.50; H4 -1.01 -1.73 3.82; H5 -2.11 -0.69 4.80; N6 -1.68 0.01 2.81; C7 -2.03 1.41 3.17; H8 -2.42 1.93 2.28; H9 -1.12 1.93 3.52; H10 -2.79 1.44 3.97; C11 -2.84 -0.69 2.14; H12 -2.53 -1.75 2.13; C13 -4.18 -0.58 2.88; H14 -4.08 -0.63 3.99; H15 -4.68 0.38 2.64; N16 -5.14 -1.66 2.49; C17 -6.46 -1.32 3.08; H18 -6.37 -1.23 4.18; H19 -7.19 -2.11 2.84; H20 -6.82 -0.38 2.65; C21 -4.72 -2.96 3.07; H22 -5.44 -3.74 2.78; H23 -4.66 -2.89 4.17; H24 -3.74 -3.26 2.66; Cl25 1.65 1.80 2.05; Cl26 1.47 -1.75 2.53; Al(s) -0.76 1.48 -0.08; Al(s) 1.62 -1.85 0.25; Ni(s) 1.76 0.67 -0.11; Ni(s) -0.74 -1.19 -0.32; Al(s) -3.04 -0.19 0.14; Al(s) -5.40 -1.85 0.29; Al(s) 1.63 3.21 0.06"}, "doubts": ["Some of these results are doubtful; see the notes after them."], "notes_on_the_results": {"doubts": ["In DFT 2 of its 5 starts didn't stay whole, and the lowest of those became Ni(CH3N(CH3)CH2CHN(CH3)CH3)Cl* + Cl*, so this minimum may be a high and short-lived one, whose energy is no guide to how strongly the face binds it."]}, "run_times": ["a search for a fragment's poses with the learned potential PET-MAD (138 atoms): 1,892 s on 16 vCPUs (Intel Xeon).", "relaxations with a learned potential, and not DFT (138 atoms): 26 s on one shared H100.", "rev-vdW-DF2 relaxation of a slab, 6 runs (112 to 138 atoms): 39 to 825 s each on 16 vCPUs (AMD EPYC, Intel Xeon).", "rev-vdW-DF2 single point on a slab, with a search for lower electronic states, 3 runs (112 to 138 atoms): 30 to 492 s each on 16 vCPUs (AMD EPYC).", "r²SCAN+rVV10 single point on a slab, with a search for lower electronic states, 2 runs (112 to 138 atoms): 181 to 243 s each on 16 vCPUs (AMD EPYC).", "optB88-vdW single point on a slab, with a search for lower electronic states, 2 runs (112 to 138 atoms): 49 to 139 s each on 16 vCPUs (AMD EPYC).", "RPBE single point on a slab, with a search for lower electronic states, 2 runs (112 to 138 atoms): 39 to 96 s each on 16 vCPUs (AMD EPYC).", "rev-vdW-DF2 force constants of an adsorbate by finite differences in the DFT code, 5 runs (138 atoms): 823 to 977 s each on 16 vCPUs (AMD EPYC)."]}